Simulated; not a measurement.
{"formula": "Li2SnSiS4", "space_group": "Cm", "property": "Mössbauer parameters", "of": {"nucleus": "119Sn"}, "method": {"name": "r²SCAN", "program": "dft", "known_error": "In our tests its isomer shifts missed 27 measured ones by 0.12 mm/s on average, and its splittings were typically a quarter off, and too large for tin(II)."}, "notes": ["The parameters are for atoms at rest. Velocities are for the γ ray of 23.87 keV. The splitting has the sign of eQVzz, for the excited level's tabulated quadrupole moment Q of −132 mb (Stone, IAEA, INDC(NDS)-0833, 2021).", "The isomer shift is against CaSnO₃ or SnO₂, from the density at the nucleus by a straight line that is fitted to the measured shifts of 27 sites. How well it ranks similar crystals hasn't been tested.", "Spin–orbit coupling is left out, which can move the gradients at and beside Sn. In our tests it moved some heavy elements' by next to nothing, and Bi's in Bi₂Se₃ by over half.", "The remaining notes are on the crystal's structure and ground state.", "The gap in r²SCAN is typically 20 to 30% too narrow, by our tests.", "With spin–orbit coupling a gap in r²SCAN is usually too narrow, so it needn't be nearer the real one than the gap without."], "structure": {"cell": {"a": 8.253, "b": 9.085, "c": 5.903, "beta": 130.58}, "sites": [["Li", "4b", 0, 0.2468, 0], ["Sn", "2a", 0.0512, 0, 0.5317], ["Si", "2a", 0.4823, 0, 0.4746], ["S", "2a", 0.1551, 0, 0.0672], ["S", "2a", 0.4684, 0, 0.8252], ["S", "4b", 0.1441, 0.3087, 0.5107]], "relaxed_in": "r²SCAN", "starting_structure": "a calculated one from the Open Quantum Materials Database"}, "values": {"sites": {"Sn": {"isomer_shift_mm_per_s": 3.69, "quadrupole_splitting_mm_per_s": 1.01, "Vzz_1e21_V_per_m2": -12.1, "asymmetry": 0.11, "Vzz_axis": "at 28° to its shortest bond (to S)"}}}, "ground_state": {"method": "r²SCAN", "program": "dft", "energy_above_hull_meV_per_atom": 13, "magnetic_order": "none"}, "notes_on_the_results": {"notes": ["By Löwdin's projections, Sn's valence shell holds 1.85 s and 1.62 p electrons, of which the p orbital along the axis of Vzz holds 0.62 electrons, and the two across it 0.50 each on average. These counts move charge from anions to cations, so they compare only between sites with like neighbours, and to about 0.03 electron. In our tests an imbalance of under 0.2 electron followed the gradient poorly. In a few test crystals an s electron was worth about +3.6 mm/s of shift, and a p electron −0.4."]}, "run_times": {"this_property": ["r²SCAN single point with electric field gradients (8 atoms, 224 k-points): 20 s on 4 vCPUs (Intel Xeon).", "r²SCAN single point (8 atoms, 224 k-points): 27 s on 4 vCPUs (Intel Xeon).", "Together these used 3.1 vCPU-minutes."]}}